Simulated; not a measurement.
{"film": "amorphous Al₃O₃N", "guest": "Ru", "method": "Plane-wave PAW DFT in our DFT code, at Γ, in fixed periodic cells with one added atom of the guest. Many starts were proposed by a learned potential, and r²SCAN found every structure here, with a cutoff of 330 eV, coarse grids and a held total spin. Energies are single points at those structures, with a free spin and the program's search for lower electronic states, in r²SCAN, r²SCAN+rVV10 and PBEsol at 570 eV, and in HSE06 and DD-PBE0 at 510 eV. (The cutoffs are smooth, and the program's warnings quote their upper ends, 10% higher.) Another method may prefer another site, spin or path than r²SCAN's. DD-PBE0 is PBE0 with 1/ε∞ of exact exchange, here 0.31. A full shell with a wide gap was tested for a magnetic state only in r²SCAN. There is no spin–orbit coupling, and no thermal or zero-point term. A cell's highest filled and lowest empty Kohn–Sham levels are given where they lie at the guest, shifted for its images, which can put them outside the gap.", "cells": "The film is modelled by 6 periodic cells, with no surface, which were chosen from 12 for a low energy and a wide gap. First the learned potential PET-MAD-S 1.6 quenched them from the melt at a median rate of about 60 K/ps, with springs to keep hot anions from pairing. r²SCAN, in an earlier build of our DFT code, then aged each by keeping whichever of over 100 local disturbances lowered it, and r²SCAN+rVV10 relaxed it to zero stress. This record uses 2 of them.", "check_against_measurements": "We found no measured energy of solution or charge level to check these against. Ten ions' bonds in silica, two silicate glasses and As₂Se₃ were a mean of 3.7% from those in X-ray absorption, and mostly too long, which missed our mark of 3%. The measured ions have compensating charges nearby, which these lack, and six are in a glass of another composition.", "known_errors": "Cells scatter by a median 0.14 eV, and in 10 trials another seed's first search moved the stablest energy by a mean of 0.15 eV (each about 6% of a typical one), and at worst by 0.65 eV. In cells four times as large, 9 energies at charge +1 moved by a mean of 0.02 eV (about 1%), 16 at +2 by 0.10 eV (2%), and 10 at higher charges by 0.25 eV (5%), and at worst by 0.53 eV. About a tenth of charged sites have a potential that is centred away from the guest, and can be further off. VASP's r²SCAN, at the same structures, differed from 21 energies of solution by a mean of 0.04 eV (1.5%). A search twice as hard found a site over 0.1 eV lower for 16 of 81 charges, and ended that much higher for 3. Real films have rarer and deeper sites, and other defects, than a few small cells do, and their density may differ.", "film_alone": {"atoms_in_a_cell": {"Al": 48, "N": 16, "O": 48}, "density_g_per_cm3": 3.19, "r²SCAN_permittivity_at_Γ_as_a_median_of_three_cells": {"static": 8.93, "optical": 3.19}, "gap_at_Γ_eV": {"r²SCAN": 3.8, "r²SCAN+rVV10": 3.74, "PBEsol": 3.14, "HSE06": 4.7, "DD-PBE0": 5.99}}, "definitions": "An energy of solution is that of moving one atom from its own crystal (hcp Ru, relaxed in each semilocal method on a dense mesh), or from the vacuum, to the lowest site found in a cell. Any electrons go to or from the middle of that method's gap. A real contact sets another Fermi level, and each eV higher adds the charge × 1 eV, so a negative energy needn't mean that the metal dissolves. A charge is the whole cell's, and needn't be the guest's oxidation state. Its images are corrected by Kumagai and Oba's scheme. Charges from −1 to +4 were tried. A learned potential relaxed over 100 starts in a cell, in its voids and its bonds, and at each charge r²SCAN relaxed the lowest few and some others. In cell 2 r²SCAN also started from low sites found there for Fe. The guest replaces no atom, so a slow reaction with the film could end lower. A charge has values only if r²SCAN leaves no loose electron, hole or spin in the film in at least half of the cells, though the film's own bonds may take up or give a pair of electrons. A level under 0 or over the gap lies in a band. Two of the film's atoms count as bonded up to 0.33 Å over their covalent radii's sum, unless both are Si, Ge, B or P and they share two or more N, O or C neighbours. A bond is listed as broken or made only if their distance also changes by over 0.5 Å, and a metal's contacts with metals, Si or Ge aren't listed.", "stablest_charge_at_mid-gap": {"r²SCAN": "+1", "r²SCAN+rVV10": "+1", "PBEsol": "+1", "HSE06": "+2", "DD-PBE0": "+2"}, "its_mean_energy_of_solution_eV": {"from_its_crystal": {"r²SCAN": 3.73, "r²SCAN+rVV10": 3.63, "PBEsol": 3.9}, "from_the_free_atom": {"r²SCAN": -2.54, "r²SCAN+rVV10": -3.04, "PBEsol": -3.87, "HSE06": -2.26, "DD-PBE0": -2.31}}, "references'_moments_μB": {"the_free_atom": 4.0}, "mean_charge_levels_over_the_valence_edge_eV": {"r²SCAN": {"+4/+3": 0.07, "+3/+2": 0.81, "+2/+1": 1.68, "+1/0": 2.39, "0/−1": 3.07}, "r²SCAN+rVV10": {"+4/+3": 0.07, "+3/+2": 0.8, "+2/+1": 1.67, "+1/0": 2.39, "0/−1": 3.07}, "PBEsol": {"+4/+3": 0.21, "+3/+2": 0.44, "+2/+1": 1.52, "+1/0": 1.9, "0/−1": 2.91}, "HSE06": {"+4/+3": 0.63, "+3/+2": 1.44, "+2/+1": 2.35, "+1/0": 3.14, "0/−1": 3.82}, "DD-PBE0": {"+4/+3": 1.23, "+3/+2": 2.17, "+2/+1": 3.07, "+1/0": 3.94, "0/−1": 4.55}}, "methods_agree_on": {"the_stablest_charge": false, "the_sign_from_its_crystal": true, "the_sign_from_the_free_atom": true}, "by_charge": {"−1": {"mean_from_its_crystal_eV": {"r²SCAN": 5.39, "r²SCAN+rVV10": 5.35, "PBEsol": 5.56}, "mean_from_the_free_atom_eV": {"r²SCAN": -0.88, "r²SCAN+rVV10": -1.32, "PBEsol": -2.2, "HSE06": 0.0, "DD-PBE0": 0.26}, "r²SCAN_lowest_sites": {"cell 1": {"from_its_crystal_eV": 5.24, "charge_correction_in_that_eV": 0.2, "film's_bonds_changed": {"broken": {"Al–N": 1}}, "neighbours_Å": "O 2.01, N 2.08, Al 2.29, Al 2.48", "guest's_Bader_charge_e": -0.75, "cell's_moment_μB": 1.0, "guest's_Hirshfeld_moment_μB": 0.91, "highest_filled_level": {"over_the_film's_valence_edge_eV": 2.77, "share_on_the_guest": 0.74}, "lowest_empty_level": {"over_the_film's_valence_edge_eV": 4.24, "share_on_the_guest": 0.57}, "atoms_within_3.6_Å_of_the_guest_xyz": "O -1.16 -0.90 -1.38; N 0.81 1.48 1.21; Al 1.73 0.93 -1.17; Al 0.54 -1.10 -2.15; O -0.38 -1.59 2.20; O -1.89 0.67 1.92; Al -0.46 1.58 2.59; Al 0.83 3.01 0.20; Al -2.13 -1.13 2.15; O 2.14 -0.31 -2.47; N 1.26 2.64 -1.57; Al -2.53 -1.93 -1.10; Al 0.37 -3.09 1.59; Al -1.89 0.02 -2.99; N -2.11 1.77 -2.22; Al -0.56 2.86 -2.01; O 3.46 0.80 -0.53; Al 2.20 1.63 2.33"}, "cell 2": {"from_its_crystal_eV": 5.54, "charge_correction_in_that_eV": 0.16, "film's_bonds_changed": {"broken": {"Al–N": 1}, "made": {"Al–O": 1}}, "neighbours_Å": "N 2.15, O 2.24, Al 2.40, Al 2.46, Al 2.56", "guest's_Bader_charge_e": -0.92, "cell's_moment_μB": 1.0, "guest's_Hirshfeld_moment_μB": 0.89, "highest_filled_level": {"over_the_film's_valence_edge_eV": 2.3, "share_on_the_guest": 0.66}, "lowest_empty_level": {"over_the_film's_valence_edge_eV": 3.63, "share_on_the_guest": 0.71}, "atoms_within_3.6_Å_of_the_guest_xyz": "N 1.63 -1.06 -0.91; O -2.07 0.45 0.72; Al 1.54 -0.63 1.73; Al 0.22 -2.33 -0.78; Al -2.25 -1.20 -0.21; Al 1.81 0.48 -1.89; Al -1.36 0.02 2.38; N 0.71 1.92 -1.94; O 0.38 0.25 2.80; O -1.38 -1.98 -1.71; O 1.86 2.69 0.31; Al -0.78 2.89 -1.59; O -2.28 1.93 -1.74; O -0.60 2.89 1.89; O -0.55 -3.42 0.52"}}}, "0": {"mean_from_its_crystal_eV": {"r²SCAN": 4.22, "r²SCAN+rVV10": 4.15, "PBEsol": 4.22}, "mean_from_the_free_atom_eV": {"r²SCAN": -2.05, "r²SCAN+rVV10": -2.52, "PBEsol": -3.55, "HSE06": -1.47, "DD-PBE0": -1.29}, "r²SCAN_lowest_sites": {"cell 1": {"from_its_crystal_eV": 4.15, "film's_bonds_changed": {"broken": {"Al–N": 2, "Al–O": 4}, "made": {"Al–O": 5}}, "neighbours_Å": "N 2.13, O 2.14, O 2.35, O 2.37, Al 2.48, Al 2.52", "guest's_Bader_charge_e": -0.23, "cell's_moment_μB": 0, "highest_filled_level": {"over_the_film's_valence_edge_eV": 2.08, "share_on_the_guest": 0.76}, "atoms_within_3.6_Å_of_the_guest_xyz": "N -0.60 1.97 -0.57; O 1.76 1.19 0.27; O -1.42 -1.03 -1.57; O 0.67 -2.05 0.97; Al 2.30 -0.10 -0.91; Al 0.63 -0.65 2.35; Al 0.08 -1.58 -2.47; Al -2.03 2.00 0.72; N 1.47 -0.41 -2.55; Al 1.12 2.95 -0.42; Al -2.91 -0.02 -1.38; O 2.98 -1.57 -0.22; O 0.01 0.78 3.31; Al 2.52 1.39 1.86; N -3.39 0.71 0.25; O -0.03 -3.12 -1.55; O 2.51 -0.34 2.41; Al -1.76 -2.82 -1.11; Al 1.22 1.41 -3.01; Al -1.43 2.42 -2.16"}, "cell 2": {"from_its_crystal_eV": 4.29, "film's_bonds_changed": "none", "neighbours_Å": "O 2.11, O 2.23, N 2.26, N 2.52, Al 2.53, Al 2.53, Al 2.58", "guest's_Bader_charge_e": -0.31, "cell's_moment_μB": 0, "highest_filled_level": {"over_the_film's_valence_edge_eV": 2.09, "share_on_the_guest": 0.72}, "lowest_empty_level": {"over_the_film's_valence_edge_eV": 3.77, "share_on_the_guest": 0.36}, "atoms_within_3.6_Å_of_the_guest_xyz": "O 0.23 -0.61 2.01; O -2.06 0.34 0.77; N 1.82 -1.25 -0.49; N 0.70 1.66 -1.77; Al 1.88 0.27 -1.67; Al 0.24 -2.40 -0.76; Al -2.20 -1.32 -0.22; Al 1.88 -1.02 1.46; Al -1.40 -0.13 2.40; O -1.39 -2.21 -1.69; O 1.89 2.52 0.44; Al -0.77 2.73 -1.50; O -2.25 1.77 -1.67; O -0.58 2.83 2.02; O -0.46 -3.46 0.59"}}}, "+1": {"mean_from_its_crystal_eV": {"r²SCAN": 3.73, "r²SCAN+rVV10": 3.63, "PBEsol": 3.9}, "mean_from_the_free_atom_eV": {"r²SCAN": -2.54, "r²SCAN+rVV10": -3.04, "PBEsol": -3.87, "HSE06": -2.26, "DD-PBE0": -2.24}, "r²SCAN_lowest_sites": {"cell 1": {"from_its_crystal_eV": 3.9, "charge_correction_in_that_eV": 0.19, "film's_bonds_changed": {"broken": {"Al–N": 2, "Al–O": 4}, "made": {"Al–O": 5}}, "neighbours_Å": "N 2.06, O 2.10, O 2.31, O 2.36, Al 2.63", "guest's_Bader_charge_e": 0.32, "cell's_moment_μB": 1.0, "guest's_Hirshfeld_moment_μB": 0.87, "highest_filled_level": {"over_the_film's_valence_edge_eV": 1.08, "share_on_the_guest": 0.77}, "lowest_empty_level": {"over_the_film's_valence_edge_eV": 2.21, "share_on_the_guest": 0.76}, "atoms_within_3.6_Å_of_the_guest_xyz": "N -0.56 1.90 -0.56; O 1.79 1.09 0.22; O -1.32 -1.07 -1.57; O 0.69 -2.04 0.97; Al 0.74 -0.75 2.41; Al 2.44 -0.11 -0.98; Al -2.04 1.97 0.70; N 1.49 -0.47 -2.54; Al 0.11 -1.67 -2.58; Al 1.17 2.92 -0.46; Al -2.87 -0.09 -1.41; O 0.06 0.70 3.23; N -3.34 0.65 0.22; O 3.00 -1.60 -0.26; Al 2.56 1.34 1.82; Al -1.39 2.37 -2.19; O 2.56 -0.39 2.38; O 0.04 -3.16 -1.58; Al -1.70 -2.88 -1.14; Al 1.26 1.36 -3.05"}, "cell 2": {"from_its_crystal_eV": 3.56, "charge_correction_in_that_eV": 0.2, "film's_bonds_changed": {"broken": {"Al–O": 1}}, "neighbours_Å": "O 2.19, O 2.21, O 2.23, N 2.26, Al 2.58, O 2.59", "guest's_Bader_charge_e": 0.41, "cell's_moment_μB": 1.0, "guest's_Hirshfeld_moment_μB": 0.81, "highest_filled_level": {"over_the_film's_valence_edge_eV": 1.4, "share_on_the_guest": 0.79}, "lowest_empty_level": {"over_the_film's_valence_edge_eV": 3.03, "share_on_the_guest": 0.54}, "atoms_within_3.6_Å_of_the_guest_xyz": "O 1.58 1.52 0.10; O 0.17 -1.20 1.84; O -1.97 -0.96 0.38; N 0.43 0.80 -2.06; Al 1.56 -0.68 -1.95; O -0.82 1.84 1.63; Al 1.61 -1.90 1.09; Al -1.07 1.82 -1.81; N 1.50 -2.26 -0.86; Al -1.55 -1.16 2.12; Al 0.42 2.75 0.75; Al 2.67 0.88 1.34; O 1.46 1.24 2.57; Al 2.01 1.87 -1.69; N -0.90 3.16 -0.55; O -2.54 0.82 -2.02; Al -2.14 2.69 0.83; Al -2.59 -2.36 -0.51; O 3.05 0.38 -1.80; Al -0.28 1.34 3.31"}}}, "+2": {"mean_from_its_crystal_eV": {"r²SCAN": 3.95, "r²SCAN+rVV10": 3.84, "PBEsol": 3.95}, "mean_from_the_free_atom_eV": {"r²SCAN": -2.32, "r²SCAN+rVV10": -2.83, "PBEsol": -3.82, "HSE06": -2.26, "DD-PBE0": -2.31}, "r²SCAN_lowest_sites": {"cell 1": {"from_its_crystal_eV": 3.87, "charge_correction_in_that_eV": 0.57, "film's_bonds_changed": {"broken": {"Al–O": 5, "Al–N": 3}, "made": {"Al–N": 1, "Al–O": 4}}, "neighbours_Å": "O 1.97, N 1.97, N 2.10, O 2.11, Al 2.39, Al 2.98", "guest's_Bader_charge_e": 0.75, "cell's_moment_μB": 2.0, "guest's_Hirshfeld_moment_μB": 1.54, "highest_filled_level": {"over_the_film's_valence_edge_eV": 0.48, "share_on_the_guest": 0.65}, "lowest_empty_level": {"over_the_film's_valence_edge_eV": 1.95, "share_on_the_guest": 0.7}, "atoms_within_3.6_Å_of_the_guest_xyz": "O -0.09 -1.77 0.84; N 1.91 0.26 0.42; N -2.09 -0.14 0.00; O -0.55 1.99 -0.45; Al -1.71 1.46 0.81; Al 2.29 -1.16 -0.69; Al -0.63 -1.02 2.63; O -1.03 1.21 2.47; Al 0.83 0.68 -2.78; Al 2.05 -0.14 2.16; O 1.59 -1.09 -2.30; Al -2.43 -0.22 -1.80; Al 0.39 -3.17 -0.11; N -0.96 -0.39 -3.05; O 2.18 1.56 -1.87; Al -2.95 -1.46 0.86; O 2.20 -2.84 -0.13"}, "cell 2": {"from_its_crystal_eV": 4.03, "charge_correction_in_that_eV": 0.81, "film's_bonds_changed": {"broken": {"Al–O": 2, "Al–N": 1}, "made": {"Al–O": 2}}, "neighbours_Å": "N 1.97, O 2.15, O 2.18, O 2.26, O 2.61", "guest's_Bader_charge_e": 0.8, "cell's_moment_μB": 2.0, "guest's_Hirshfeld_moment_μB": 1.49, "highest_filled_level": {"over_the_film's_valence_edge_eV": 0.48, "share_on_the_guest": 0.72}, "lowest_empty_level": {"over_the_film's_valence_edge_eV": 1.54, "share_on_the_guest": 0.62}, "atoms_within_3.6_Å_of_the_guest_xyz": "N 0.39 0.58 -1.84; O -1.78 -1.16 0.34; O 1.61 1.47 0.05; O 0.24 -1.04 1.99; O -0.71 1.83 1.71; Al 1.64 -0.76 -2.01; Al 1.65 -1.91 1.09; Al -0.98 1.81 -1.94; Al 0.52 2.71 0.77; N 1.54 -2.28 -0.87; Al -1.56 -1.40 2.10; Al -0.07 0.63 2.92; O 1.63 1.20 2.44; Al 2.83 0.87 1.20; Al 1.93 1.81 -1.83; N -0.80 3.07 -0.57; O -2.47 0.81 -2.07; Al -2.04 2.63 0.82; O -1.80 0.05 3.04; O 3.05 0.37 -1.86"}}}, "+3": {"mean_from_its_crystal_eV": {"r²SCAN": 5.04, "r²SCAN+rVV10": 4.9, "PBEsol": 5.08}, "mean_from_the_free_atom_eV": {"r²SCAN": -1.23, "r²SCAN+rVV10": -1.77, "PBEsol": -2.69, "HSE06": -1.35, "DD-PBE0": -1.49}, "r²SCAN_lowest_sites": {"cell 1": {"from_its_crystal_eV": 4.94, "charge_correction_in_that_eV": 1.36, "film's_bonds_changed": {"broken": {"Al–O": 5, "Al–N": 3}, "made": {"Al–N": 1, "Al–O": 3}}, "neighbours_Å": "N 1.96, O 1.98, O 2.07, N 2.08, Al 2.47, O 2.58, Al 2.89", "guest's_Bader_charge_e": 1.23, "cell's_moment_μB": 3.0, "guest's_Hirshfeld_moment_μB": 2.14, "highest_filled_level": {"over_the_film's_valence_edge_eV": -0.39, "share_on_the_guest": 0.66}, "lowest_empty_level": {"over_the_film's_valence_edge_eV": 0.83, "share_on_the_guest": 0.61}, "atoms_within_3.6_Å_of_the_guest_xyz": "N 1.86 0.25 0.55; O -0.07 -1.71 0.99; O -0.58 1.95 -0.40; N -2.07 -0.15 0.14; Al -1.74 1.50 0.89; O -0.67 0.99 2.28; Al 2.36 -1.18 -0.51; O 1.56 -1.03 -2.08; Al 0.84 0.76 -2.66; Al -2.47 -0.19 -1.66; Al -0.63 -0.95 2.78; N -0.97 -0.36 -2.87; Al 2.04 -0.14 2.31; Al 0.39 -3.14 0.08; O 2.14 1.61 -1.70; Al -2.93 -1.46 1.03; Al 3.35 1.19 -0.37; O 2.20 -2.84 0.05; Al -1.59 2.72 -1.74"}, "cell 2": {"from_its_crystal_eV": 5.14, "charge_correction_in_that_eV": 1.65, "film's_bonds_changed": {"broken": {"Al–O": 3, "Al–N": 3}, "made": {"Al–O": 3, "Al–N": 1}}, "neighbours_Å": "N 1.87, N 2.07, O 2.12, O 2.23", "guest's_Bader_charge_e": 1.2, "cell's_moment_μB": 3.0, "guest's_Hirshfeld_moment_μB": 2.12, "highest_filled_level": {"over_the_film's_valence_edge_eV": -0.14, "share_on_the_guest": 0.71}, "lowest_empty_level": {"over_the_film's_valence_edge_eV": 1.34, "share_on_the_guest": 0.64}, "atoms_within_3.6_Å_of_the_guest_xyz": "N 1.15 1.12 -0.96; N 1.55 -1.28 0.47; O -1.43 -0.72 1.39; O -1.64 1.21 -0.90; Al -0.23 2.44 -0.91; O -0.91 -2.43 -0.88; Al 2.67 -0.33 -0.76; O -0.46 -0.34 -2.88; Al 0.73 -2.88 -0.09; Al -2.14 -2.08 0.50; Al -3.19 0.69 0.14; O 2.36 2.04 1.04; O 0.76 -0.59 3.18; Al -1.00 -0.84 3.13; Al 2.13 -1.33 2.30; Al -1.23 -1.93 -2.68; O -3.34 -1.17 -0.41; Al -1.71 1.45 -2.79"}}}, "+4": {"mean_from_its_crystal_eV": {"r²SCAN": 6.87, "r²SCAN+rVV10": 6.7, "PBEsol": 6.43}, "mean_from_the_free_atom_eV": {"r²SCAN": 0.6, "r²SCAN+rVV10": 0.03, "PBEsol": -1.33, "HSE06": 0.37, "DD-PBE0": 0.27}, "r²SCAN_lowest_sites": {"cell 1": {"from_its_crystal_eV": 6.78, "charge_correction_in_that_eV": 2.41, "film's_bonds_changed": {"broken": {"Al–N": 3, "Al–O": 2}, "made": {"Al–O": 4}}, "neighbours_Å": "N 1.84, O 1.98, N 1.99, O 2.06, N 2.42, O 2.54, Al 2.71", "guest's_Bader_charge_e": 1.34, "cell's_moment_μB": 2.0, "guest's_Hirshfeld_moment_μB": 1.26, "highest_filled_level": {"over_the_film's_valence_edge_eV": -0.63, "share_on_the_guest": 0.42}, "lowest_empty_level": {"over_the_film's_valence_edge_eV": 0.56, "share_on_the_guest": 0.6}, "atoms_within_3.6_Å_of_the_guest_xyz": "N 1.46 0.05 1.11; O -0.67 -1.79 0.49; N -1.87 0.30 0.60; O -0.14 2.05 -0.11; N -0.79 -0.25 -2.27; O 1.82 -0.78 -1.59; Al -2.36 -0.03 -1.20; Al -1.31 1.95 1.30; Al 1.24 1.00 -2.20; Al 2.54 -0.94 0.02; Al -2.42 -1.29 1.40; Al 0.51 -3.05 0.34; O -0.49 1.34 2.85; O 2.48 1.82 -1.19; Al -1.22 2.82 -1.38; Al -0.16 -2.04 -2.68; O -2.68 1.68 -1.51; Al 2.21 0.02 2.77; O 2.33 -2.64 0.50; Al -0.48 -0.45 3.50; O 0.38 -3.25 -1.43; O 0.12 2.45 -2.59"}, "cell 2": {"from_its_crystal_eV": 6.96, "charge_correction_in_that_eV": 2.99, "film's_bonds_changed": {"broken": {"Al–O": 3, "Al–N": 4}, "made": {"Al–O": 3, "Al–N": 1}}, "neighbours_Å": "N 1.76, N 2.08, O 2.12, O 2.24, O 2.41, O 2.55", "guest's_Bader_charge_e": 1.44, "cell's_moment_μB": 2.0, "guest's_Hirshfeld_moment_μB": 1.48, "highest_filled_level": {"over_the_film's_valence_edge_eV": -1.18, "share_on_the_guest": 0.63}, "lowest_empty_level": {"over_the_film's_valence_edge_eV": 0.27, "share_on_the_guest": 0.59}, "atoms_within_3.6_Å_of_the_guest_xyz": "N 1.08 1.28 -0.54; N 1.59 -1.16 0.68; O -1.29 -0.57 1.59; O -1.66 1.33 -0.69; O -0.84 -2.19 -0.58; O -0.34 -0.26 -2.51; Al -0.31 2.61 -0.62; Al 2.83 -0.32 -0.47; Al 0.79 -2.78 0.18; Al -2.11 -1.93 0.78; Al -1.19 -1.80 -2.43; Al -3.19 0.84 0.40; O 2.34 2.16 1.29; O -3.31 -1.02 -0.13; Al -1.76 1.68 -2.55; Al 2.15 -1.19 2.55; O 2.71 -0.41 -2.25; O 0.80 -0.44 3.44; Al -0.95 -0.70 3.36; Al 1.24 -0.38 -3.34"}}}}, "run_times": ["the guest's starting places, by geometry alone, 2 runs: 7 s each on 4 vCPUs (AMD EPYC).", "relaxations with a learned potential, and not DFT, 24 runs (113 atoms): 4 to 20 s each on one shared H100.", "relaxations at each charge, in r²SCAN at the searches' cutoff, in our DFT code, 2 runs (113 atoms): 2,515 to 10,610 s each on 16 vCPUs (AMD EPYC, Intel Xeon).", "relaxations at each charge, in r²SCAN at the searches' cutoff, in our DFT code, 7 runs (113 atoms): 223 to 4,630 s each on 4 vCPUs (AMD EPYC 9755, Intel Xeon).", "single points in r²SCAN, then r²SCAN+rVV10, then PBEsol, with the search for lower states, in our DFT code, 14 runs (112 to 113 atoms): 37 to 1,018 s each on 8 vCPUs (AMD EPYC, AMD EPYC 9755, Intel Xeon).", "single points in HSE06, then DD-PBE0, with the search for lower states, in our DFT code, 2 runs (112 atoms): 12 to 13 s each on one H200.", "relaxations of the film with the guest taken out, in r²SCAN at the searches' cutoff, in our DFT code, 2 runs (112 atoms): 417 to 913 s each on 4 vCPUs (Intel Xeon).", "single points in r²SCAN, with the search for lower states, in our DFT code, 2 runs (112 atoms): 112 to 205 s each on 8 vCPUs (AMD EPYC).", "single points in HSE06, then DD-PBE0, with the search for lower states, in our DFT code, 10 runs (113 atoms): 27 to 45 s each on one H100.", "single points in HSE06, then DD-PBE0, with the search for lower states, in our DFT code, 2 runs (113 atoms): 1,179 to 2,137 s each on 16 vCPUs (AMD EPYC, Intel Xeon).", "the free atom in r²SCAN, in our DFT code (1 atoms): 29 s on 8 vCPUs (AMD EPYC).", "the free atom in r²SCAN+rVV10, in our DFT code (1 atoms): 34 s on 8 vCPUs (AMD EPYC).", "the free atom in PBEsol, in our DFT code (1 atoms): 9 s on 8 vCPUs (AMD EPYC).", "the free atom in HSE06, in our DFT code (1 atoms): 70 s on 8 vCPUs (AMD EPYC).", "the free atom in DD-PBE0, in our DFT code (1 atoms): 142 s on 8 vCPUs (AMD EPYC).", "the guest's own crystal, relaxed in r²SCAN, in our DFT code (2 atoms): 16 s on 8 vCPUs (AMD EPYC).", "the guest's own crystal, relaxed in r²SCAN+rVV10, in our DFT code (2 atoms): 17 s on 8 vCPUs (AMD EPYC).", "the guest's own crystal, relaxed in PBEsol, in our DFT code (2 atoms): 9 s on 8 vCPUs (AMD EPYC)."]}